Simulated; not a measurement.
{"material": "amorphous SiO₂/largely crystalline HfO₂ with an oxide layer of 75% Th and 25% Sr", "family": "dipole layers between amorphous silica and largely crystalline hafnia", "design": {"dopant": "Sr", "codopant": "Th", "share": 75}, "added_cations_1e14_per_cm2": {"Sr": 1.81, "Th": 5.44}, "method": "Learned potentials made this structure. NEP89 quenched the two films, and PET-MAD relaxed them, and then, with every mass set to 25 u, melted the middle of the stack at 5000 K, held it at 3200 K for 4.5 ps, cooled it to 1400 K in 9 ps and then to 100 K, and relaxed it. r²SCAN at 500 eV (PAW, Γ point, dipole correction) then relaxed it for up to 12 steps, towards 0.12 eV/Å. Atoms tagged 0 stayed where the potentials put them, and those tagged 2 moved as one body. The undoped stacks' and crystalline oxides' values were calculated beforehand in the DFT code, with the same PAW files. A threshold shift is the vacuum step of a blank, which is the same stack with a layer of HfO₂, less this stack's.", "check_against_measurements": "This method missed its check: for six elements, differences between mean shifts were 0.32 V off, where 0.25 was allowed and predicting no change gives 0.44. That supports a large change's direction, and not its size. The other quantities are unchecked. Measured with Sr alone, in other stacks: the most negative of five caps of unknown dose (Kirsch et al., Applied Physics Letters, 2008), whose shifts were 0.25 to 0.6 V in size (Sivasubramani et al., VLSI Symposium 2007). No measured shift was compared for Th.", "limits": "There is no silicon channel, gate metal or fixed charge, and the layer was put at the interface by hand. The potentials have no explicit long-range electrostatics. PET-MAD's energies favour large dipoles more than r²SCAN's do, so it probably exaggerates differences between layers. The slab's free faces can set its gap. The melt's height is fixed by an assumed volume for each oxide, which the added thickness mostly repeats.", "note": "This is one small glass. Its step scatters from glass to glass by 0.6 to 1.2 V, depending on the layer, so only the mean of many is a prediction. A state's shares are as the DFT code divides it among the atoms, and another division would give other shares.", "zero_of_the_shifts": "The blank only adds HfO₂ to HfO₂, which should shift nothing, yet its vacuum step lies 0.26 ± 0.05 V from that of the stack with no layer, for an unknown cause. So the zero of these shifts is unsure by about that much, and those from the blank were mostly more negative than the measured ones.", "threshold_shift_of_all_cells_V": {"mean": -0.555, "standard_error": 0.072, "cells": 128, "mean_from_the_stack_with_no_layer": -0.291}, "r2SCAN": {"vacuum_step_hafnia_less_silica_eV": -1.809, "slab_gap_eV": 3.979, "highest_filled_state_shares": {"Si": 0.02, "O": 0.9, "Hf": 0.0, "Sr": 0.01, "Th": 0.06}, "lowest_empty_state_shares": {"Si": 0.0, "O": 0.42, "Hf": 0.54, "Sr": 0.0, "Th": 0.03}, "threshold_shift_V": -0.108, "largest_force_left_eV_per_angstrom": 0.112, "dopants": {"Sr": {"effective_coordination_number": 5.88, "oxygen_bond_angstrom": 2.582, "share_of_its_oxygens_on_Si": 0.3, "share_of_its_oxygens_on_Hf": 0.5}, "Th": {"effective_coordination_number": 5.83, "oxygen_bond_angstrom": 2.346, "share_of_its_oxygens_on_Si": 0.41, "share_of_its_oxygens_on_Hf": 0.52}}, "Si_O_Si_bridges": 42, "oxygens_on_one_Si": 12, "O_O_bonds": 0}, "structure_from_the_learned_potentials": {"cell_angstrom": [10.5, 10.5, 29.0], "elements": "Si Si O O Si O Si O O O O O Si O O O Si O O O O Si O O Si O O O O O Si O O O O O O Si O O Si O O O Si O O O O O O Si O Si O O O Si O Si Si O Si Si Si Si Si O Si O Si O O O O Hf O Hf O O Hf O O Hf Hf Hf O Hf Hf O Hf O O O O O O O O Hf Hf O O O Hf Hf O Hf O O O O O Hf O O Hf Hf O O O Hf O O O O O Hf O O O Hf Hf O O O O Hf Hf Hf O O O O O O O O O O O Sr O O O Th O O Th Th Th Sr Th Th O O", "tags": "1110110010101001010011110011100110001110111001110010000001111010000001102221222211111211211112222121222122122211211222111121112111222122112121211111111111111111111111", "positions_angstrom": [[8.624, 8.062, 11.102], [0.783, 4.378, 11.352], [9.521, 7.818, 9.76], [8.092, 8.083, 7.596], [0.194, 2.778, 8.949], [9.537, 7.949, 12.414], [3.524, 4.917, 7.621], [3.116, 3.634, 6.677], [1.323, 0.098, 11.971], [4.098, 6.416, 5.129], [4.219, 3.468, 11.342], [0.769, 2.7, 5.7], [2.602, 9.538, 12.107], [2.774, 8.664, 6.099], [2.64, 6.227, 7.262], [7.525, 1.288, 9.609], [5.498, 5.743, 5.762], [0.38, 4.169, 9.784], [1.29, 6.825, 5.174], [4.812, 10.078, 5.693], [5.807, 5.26, 10.359], [3.974, 2.902, 9.825], [10.064, 4.757, 12.342], [6.037, 4.127, 12.915], [6.309, 0.128, 5.888], [5.06, 5.32, 7.268], [4.189, 5.984, 12.416], [1.84, 5.595, 11.466], [3.377, 4.246, 9.103], [6.863, 2.955, 7.331], [2.055, 2.389, 6.656], [5.235, 2.364, 8.999], [2.246, 7.982, 12.586], [10.346, 6.828, 7.515], [1.585, 2.335, 8.215], [8.13, 5.674, 8.609], [3.095, 9.366, 10.567], [6.899, 0.315, 10.797], [6.794, 1.218, 12.142], [6.619, 6.899, 5.706], [0.578, 1.502, 11.65], [10.435, 1.645, 10.129], [8.624, 8.348, 15.193], [3.594, 10.123, 8.129], [2.75, 7.057, 5.868], [7.659, 6.746, 11.046], [8.012, 4.035, 10.748], [3.256, 1.444, 10.106], [6.418, 1.572, 5.128], [9.166, 7.465, 5.274], [5.435, 10.37, 10.182], [3.431, 10.082, 6.522], [10.021, 4.987, 5.763], [7.791, 7.989, 5.988], [2.642, 0.963, 6.158], [6.151, 4.342, 5.154], [6.517, 0.387, 7.473], [2.63, 6.391, 12.638], [3.66, 10.132, 13.137], [3.886, 10.461, 9.692], [7.309, 7.378, 15.332], [9.66, 3.036, 7.684], [7.44, 5.398, 10.133], [9.029, 7.041, 8.435], [10.364, 6.546, 5.904], [6.956, 3.012, 5.698], [6.589, 1.735, 8.358], [8.534, 3.008, 5.301], [9.867, 3.431, 6.109], [1.46, 2.916, 11.824], [5.122, 4.803, 11.769], [7.341, 9.453, 5.435], [5.984, 7.401, 23.865], [8.377, 9.15, 21.858], [3.177, 0.4, 23.813], [5.152, 3.712, 18.271], [5.656, 2.151, 22.054], [9.794, 0.397, 22.344], [5.984, 0.401, 23.866], [3.127, 9.152, 21.856], [0.293, 7.438, 18.409], [7.015, 0.384, 20.033], [4.266, 3.894, 20.212], [2.72, 2.057, 19.782], [0.38, 3.956, 18.359], [7.128, 9.15, 23.443], [0.564, 7.02, 16.167], [8.239, 2.126, 19.691], [4.542, 7.401, 22.339], [7.022, 7.416, 19.662], [2.9, 9.123, 19.728], [9.475, 9.047, 18.226], [7.94, 2.064, 15.006], [5.656, 5.65, 22.053], [3.126, 2.152, 21.856], [0.735, 0.397, 23.869], [3.126, 5.654, 21.857], [9.45, 4.249, 14.804], [8.425, 3.902, 23.818], [8.251, 5.766, 19.769], [1.88, 5.648, 23.444], [5.984, 3.902, 23.867], [0.405, 9.149, 22.056], [2.353, 1.536, 14.859], [7.129, 5.65, 23.444], [1.88, 2.148, 23.444], [7.67, 6.147, 14.331], [7.129, 2.15, 23.444], [0.734, 3.899, 23.872], [3.175, 3.9, 23.812], [6.909, 9.466, 17.971], [4.235, 7.362, 20.102], [8.376, 2.152, 21.859], [2.201, 5.941, 16.182], [1.7, 7.445, 19.948], [3.176, 7.401, 23.815], [9.792, 7.398, 22.344], [4.543, 3.902, 22.34], [4.248, 0.401, 20.232], [5.652, 0.575, 16.392], [3.603, 7.298, 16.305], [2.904, 5.672, 19.791], [0.404, 5.649, 22.057], [6.841, 4.769, 18.807], [4.008, 2.02, 18.238], [9.55, 7.413, 20.181], [0.404, 2.149, 22.059], [5.514, 0.475, 18.535], [9.344, 3.89, 20.215], [9.51, 5.644, 18.176], [0.736, 7.398, 23.869], [1.881, 9.147, 23.443], [9.792, 3.898, 22.345], [4.048, 5.429, 18.097], [8.426, 7.401, 23.818], [8.426, 0.399, 23.816], [6.653, 2.246, 18.441], [8.076, 9.142, 19.692], [4.544, 0.402, 22.341], [0.323, 0.188, 18.317], [5.655, 9.151, 22.053], [9.538, 0.553, 19.941], [8.376, 5.653, 21.859], [6.084, 8.439, 15.416], [1.548, 9.107, 18.018], [1.557, 5.77, 18.195], [9.165, 2.832, 17.886], [1.715, 0.282, 19.96], [7.22, 6.545, 16.751], [1.2, 2.041, 18.236], [1.198, 4.04, 16.435], [3.677, 9.68, 15.591], [5.677, 3.925, 16.36], [1.71, 3.904, 19.916], [10.054, 0.542, 16.447], [7.809, 4.179, 16.391], [7.798, 9.468, 11.013], [9.976, 1.705, 12.846], [7.659, 10.427, 15.882], [5.395, 7.388, 17.862], [8.115, 3.145, 12.791], [4.33, 1.94, 13.386], [0.447, 2.226, 15.188], [9.938, 6.524, 14.024], [4.22, 9.352, 18.169], [2.019, 5.877, 14.08]]}, "structure_after_r2SCAN": {"cell_angstrom": [10.5, 10.5, 29.0], "elements": "Si Si O O Si O Si O O O O O Si O O O Si O O O O Si O O Si O O O O O Si O O O O O O Si O O Si O O O Si O O O O O O Si O Si O O O Si O Si Si O Si Si Si Si Si O Si O Si O O O O Hf O Hf O O Hf O O Hf Hf Hf O Hf Hf O Hf O O O O O O O O Hf Hf O O O Hf Hf O Hf O O O O O Hf O O Hf Hf O O O Hf O O O O O Hf O O O Hf Hf O O O O Hf Hf Hf O O O O O O O O O O O Sr O O O Th O O Th Th Th Sr Th Th O O", "tags": "1110110010101001010011110011100110001110111001110010000001111010000001102221222211111211211112222121222122122211211222111121112111222122112121211111111111111111111111", "positions_angstrom": [[8.644, 8.009, 11.067], [0.759, 4.444, 11.259], [9.56, 7.792, 9.75], [8.092, 8.083, 7.596], [0.195, 2.8, 8.92], [9.524, 8.033, 12.399], [3.524, 4.917, 7.621], [3.116, 3.634, 6.677], [1.216, 0.118, 11.879], [4.098, 6.416, 5.129], [4.219, 3.499, 11.352], [0.769, 2.7, 5.7], [2.548, 9.637, 12.027], [2.774, 8.664, 6.099], [2.64, 6.227, 7.262], [7.486, 1.233, 9.638], [5.498, 5.743, 5.762], [0.375, 4.214, 9.696], [1.29, 6.825, 5.174], [4.812, 10.078, 5.693], [5.744, 5.405, 10.363], [3.983, 2.914, 9.845], [9.995, 4.783, 12.194], [6.027, 4.232, 12.874], [6.309, 0.128, 5.888], [5.06, 5.32, 7.268], [4.078, 6.019, 12.42], [1.786, 5.696, 11.316], [3.387, 4.249, 9.102], [6.863, 2.955, 7.331], [2.055, 2.389, 6.656], [5.268, 2.388, 9.042], [2.242, 8.091, 12.578], [10.346, 6.828, 7.515], [1.585, 2.335, 8.215], [8.13, 5.674, 8.609], [3.01, 9.377, 10.502], [6.834, 0.16, 10.727], [6.775, 0.918, 12.156], [6.619, 6.899, 5.706], [0.538, 1.55, 11.592], [10.376, 1.687, 10.088], [8.196, 8.431, 15.037], [3.594, 10.123, 8.129], [2.75, 7.057, 5.868], [7.78, 6.621, 11.101], [7.842, 3.942, 10.512], [3.249, 1.465, 10.078], [6.418, 1.572, 5.128], [9.166, 7.465, 5.274], [5.382, 10.292, 10.114], [3.431, 10.082, 6.522], [10.021, 4.987, 5.763], [7.791, 7.989, 5.988], [2.642, 0.963, 6.158], [6.151, 4.342, 5.154], [6.517, 0.387, 7.473], [2.516, 6.48, 12.54], [3.554, 10.364, 13.013], [3.837, 10.472, 9.675], [6.888, 7.474, 15.052], [9.66, 3.036, 7.684], [7.375, 5.401, 10.077], [9.029, 7.041, 8.435], [10.364, 6.546, 5.904], [6.956, 3.012, 5.698], [6.589, 1.735, 8.358], [8.534, 3.008, 5.301], [9.867, 3.431, 6.109], [1.393, 2.975, 11.772], [5.051, 4.882, 11.755], [7.341, 9.453, 5.435], [5.25, 7.703, 23.342], [7.643, 9.452, 21.335], [2.443, 0.702, 23.29], [4.451, 3.965, 17.784], [4.921, 2.453, 21.532], [9.06, 0.699, 21.821], [5.25, 0.703, 23.343], [2.393, 9.454, 21.333], [-0.359, 7.728, 17.858], [6.294, 0.701, 19.474], [3.541, 4.193, 19.689], [2.004, 2.324, 19.261], [-0.347, 4.26, 17.914], [6.394, 9.452, 22.92], [0.2, 7.27, 15.773], [7.492, 2.456, 19.136], [3.808, 7.703, 21.816], [6.338, 7.703, 19.178], [2.191, 9.429, 19.216], [8.801, 9.328, 17.78], [6.976, 2.193, 14.596], [4.921, 5.952, 21.53], [2.392, 2.454, 21.334], [0.001, 0.7, 23.346], [2.392, 5.956, 21.334], [8.84, 4.083, 14.4], [7.691, 4.204, 23.295], [7.567, 6.054, 19.226], [1.146, 5.95, 22.921], [5.25, 4.204, 23.344], [-0.329, 9.451, 21.533], [1.998, 1.678, 14.773], [6.395, 5.952, 22.921], [1.146, 2.45, 22.921], [7.319, 6.222, 14.119], [6.395, 2.452, 22.921], [0.0, 4.201, 23.349], [2.441, 4.203, 23.289], [6.235, 9.704, 17.466], [3.528, 7.626, 19.587], [7.642, 2.454, 21.336], [1.843, 6.114, 15.924], [0.999, 7.772, 19.429], [2.442, 7.703, 23.292], [9.058, 7.7, 21.821], [3.809, 4.204, 21.817], [3.532, 0.705, 19.712], [4.926, 0.71, 15.847], [3.121, 7.582, 15.859], [2.207, 5.951, 19.312], [-0.33, 5.951, 21.534], [6.124, 4.92, 18.458], [3.309, 2.291, 17.729], [8.855, 7.691, 19.681], [-0.33, 2.451, 21.536], [4.816, 0.74, 17.963], [8.672, 4.195, 19.695], [8.855, 5.952, 17.658], [0.002, 7.7, 23.346], [1.147, 9.449, 22.92], [9.058, 4.2, 21.822], [3.295, 5.672, 17.543], [7.691, 7.703, 23.295], [7.692, 0.701, 23.293], [5.959, 2.495, 17.774], [7.377, 9.434, 19.194], [3.81, 0.704, 21.818], [-0.416, 0.467, 17.843], [4.921, 9.454, 21.53], [8.801, 0.892, 19.444], [7.642, 5.955, 21.336], [5.663, 8.53, 14.958], [0.872, 9.445, 17.488], [0.854, 6.015, 17.817], [8.461, 3.11, 17.391], [0.981, 0.58, 19.464], [6.552, 6.624, 16.422], [0.507, 2.319, 17.651], [0.554, 4.398, 15.996], [2.78, 9.89, 15.266], [4.798, 4.123, 15.815], [0.994, 4.14, 19.444], [9.323, 0.77, 15.975], [7.006, 4.236, 15.736], [7.712, 9.312, 10.878], [9.877, 1.708, 12.739], [7.008, 10.506, 15.311], [4.771, 7.679, 17.387], [7.906, 2.933, 12.441], [4.236, 2.178, 13.832], [0.094, 2.414, 14.993], [9.604, 6.413, 13.853], [3.538, 9.616, 17.699], [1.773, 5.896, 13.886]]}, "run_times": ["melt and quench of 2 cells with the learned potential PET-MAD, 64 runs (166 atoms): 2,112 to 5,669 s each on 4 vCPUs (AMD EPYC, Intel Xeon).", "r²SCAN relaxation, 128 runs (166 atoms): 172 to 1,540 s each on 16 vCPUs (AMD EPYC, Intel Xeon).", "HSE06 single point, 4 runs (166 atoms): 456 to 964 s each on 16 vCPUs (AMD EPYC, Intel Xeon)."]}